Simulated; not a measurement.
{"formula": "CaSc2TiO6", "space_group": "R3", "property": "refractive index and optical absorption", "method": {"name": "r²SCAN by independent particles, moved to HSE06's gap, without excitons, local fields, phonons or spin–orbit coupling", "program": "dft", "known_error": "In our tests on 54 crystals with direct gaps over 1.2 eV, it missed the refractive index measured below the gap by 3% on average, while Abbe numbers were about a quarter too high, and absorption near the edge was often only half the measured."}, "notes": ["The onsets share the error of HSE06's gap. In our tests on 35 oxides of early transition metals to which it gave over 4 eV, HSE06's gap was always wider than the measured one, mostly an edge of absorption, by 1.0 eV on average.", "Coordinates of k are in the reciprocal axes of the conventional cell.", "The remaining notes are on the crystal's structure and ground state.", "In a wide-gap oxide of Ti, V, Nb, Ta, Mo or W, the gap in r²SCAN is typically 0 to 15% below the measured edge of absorption, by our tests."], "structure": {"cell": {"a": 5.356, "c": 14.302}, "sites": [["Ca", "3a", 0, 0, 0], ["Sc", "3a", 0, 0, 0.2195], ["Sc", "3a", 0, 0, 0.7236], ["Ti", "3a", 0, 0, 0.5177], ["O", "9b", 0.0182, 0.3345, 0.1246], ["O", "9b", 0.0786, 0.7088, 0.2828]], "relaxed_in": "r²SCAN", "starting_structure": "a calculated one from the Alexandria database"}, "values": {"refractive_index_at_long_wavelengths": 2.03, "electronic_permittivity": 4.14, "refractive_index_at_589_nm": 2.08, "refractive_index_at_589_nm_by_polarisation": {"across c": 2.1, "along c": 2.04}, "birefringence_at_long_wavelengths": 0.059, "birefringence_at_589_nm": 0.064, "abbe_number": 32, "onset_of_direct_absorption_at_1_per_μm_eV": 5.24, "onset_above_band_gap_eV": 0.04, "onset_of_direct_absorption_at_10_per_μm_eV": 5.3, "direct_absorption_at_589_nm_per_μm": 0, "efficiency_of_an_ideal_solar_cell_0.5_μm_thick_by_direct_absorption_percent": 0.0}, "ground_state": {"method": "r²SCAN", "program": "dft", "energy_above_hull_meV_per_atom": 74, "magnetic_order": "none"}, "notes_on_the_results": {"notes": ["Every transition is moved up by 1.29 eV, which makes the least direct gap 5.24 eV, as in HSE06. The band gap in HSE06 is 5.21 eV, and without phonons nothing is absorbed between the two.", "The transition across r²SCAN's least direct gap, at the zone-boundary point k = (0.5, 0, 0.5), is weak: its Kane energy 2|p|²/m is 0.42 eV, as a mean over polarisations (0.41 across c and 0.45 along c). The first transition at that point whose mean Kane energy is 1 eV or more lies 2.85 eV higher. But absorption is strong just above that gap, so the transition across the least direct gap doesn't describe the edge.", "Up to 12 eV, the mean ε₂, smoothed by 0.1 eV, has peaks of 3.5 at 5.7 eV, 5.3 at 7.1 eV, 6.4 at 8.4 eV and 5.7 at 9.9 eV."]}, "run_times": {"this_property": ["HSE06 single point with band energies (10 atoms, 50 k-points, bands at 4 k-points): 18 s on 16 vCPUs (AMD EPYC).", "r²SCAN single point with independent-particle optics (10 atoms, 162 k-points, 81-point k-mesh for the optics, 88 bands, k·p interpolation between the k-points): 38 s on 4 vCPUs (AMD EPYC).", "r²SCAN single point with independent-particle optics (10 atoms, 162 k-points, 1 k-point for the optics, 37 empty bands): 17 s on 4 vCPUs (AMD EPYC).", "Together these used 8.5 vCPU-minutes."]}}